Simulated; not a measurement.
{"formula": "Cs5H2F3", "space_group": "C2/m", "property": "orbital make-up of the electronic states", "method": {"name": "r²SCAN+rVV10, with Löwdin's projections of the states", "program": "our DFT code", "known_error": "In our tests on 61 crystals, our DFT code and VASP agreed within 0.05 eV on a centre and 1 point on a share nine times in ten, but another choice of orbitals often changes a share by 10 to 60% of itself, and typically moves a centre by 0.1 eV, or by 0.3 for an early metal's d and 0.7 for a metal's p."}, "notes": ["Our DFT code projects the states on free atoms' orbitals, made orthogonal by Löwdin's method, and our own script averages over energy, so counts and shares are approximate.", "A shell's centre is the mean energy of the middle 80% of its filled states, over all its element's atoms, and its marks are the means around their 10% and 90% points. Its count includes its share of the bonds, so a formally empty shell has one too.", "What a shell has below the lowest energy that is counted, as in the 2s bands of N, O and F, is left out, so its count can be short.", "Energies are from the valence-band top, and states are counted down to −12 eV, or −17 for Cs 5p. A shell may have gaps between its marks, so its centre is a mean and needn't be a level. Weight in a distant band can pull a mark far out, and the centre too.", "The shares of the highest filled and the lowest empty state are means over any states that are degenerate with them. Those within 0.3 eV can differ, since a flatter band nearby can outweigh that state.", "The empty d shell of Cs isn't projected on, so the other atoms' shares take in part of that weight.", "These states are calculated without spin–orbit coupling, which would split Cs 5p.", "The remaining notes are on the crystal's structure and ground state.", "The gap in r²SCAN+rVV10 is typically 20 to 30% too narrow, by our tests."], "caution": "Some of these results are doubtful; see the notes after them.", "structure": {"cell": {"a": 15.539, "b": 4.211, "c": 11.045, "beta": 126.08}, "sites": [["Cs", "2a", 0, 0, 0], ["Cs", "4i", 0.0935, 0, 0.4154], ["Cs", "4i", 0.299, 0, 0.1941], ["H", "4i", 0.3327, 0, 0.7334], ["F", "2d", 0, 0.5, 0.5], ["F", "4i", 0.1135, 0, 0.8721]], "relaxed_in": "r²SCAN+rVV10", "starting_structure": "a calculated one from the Alexandria database"}, "values": {"filled_shells": {"Cs 5p": {"electrons_per_atom": 5.9, "centre_eV": -8.0, "lower_mark_eV": -8.6, "upper_mark_eV": -7.3}, "H 1s": {"electrons_per_atom": 1.6, "centre_eV": -0.23, "lower_mark_eV": -0.5, "upper_mark_eV": -0.1}, "F 2p": {"electrons_per_atom": 5.8, "centre_eV": -3.04, "lower_mark_eV": -3.7, "upper_mark_eV": -2.8}}, "shares_within_0.3_eV_of_the_valence_band_top_percent": {"H 1s": 81, "F 2p": 1, "the rest": 18}, "shares_within_0.3_eV_of_the_conduction_band_bottom_percent": {"H 1s": 1, "F 2p": 1, "the rest": 98}, "shares_of_the_highest_filled_state_percent": {"H 1s": 89, "F 2p": 1, "the rest": 10}, "shares_of_the_lowest_empty_state_percent": {"H 1s": 2, "F 2p": 1, "the rest": 97}}, "ground_state": {"method": "r²SCAN+rVV10", "program": "our DFT code", "energy_above_hull_meV_per_atom": 34, "magnetic_order": "none"}, "notes_on_the_results": {"notes": ["The highest energy at which Cs 5p holds most of the states is −7.26 eV, and the next band begins 3.90 eV above that.", "The rest of the states lies in shells that aren't named, such as most elements' outer s, or in no orbital, as between the atoms. At the conduction-band bottom it is so large that the named shells are a poor description. Most metals' empty p shells aren't projected on, so their neighbours' counts and shares take in part of that weight."]}, "run_times": {"this_property": ["Our DFT code, r²SCAN+rVV10 single point with density of states (10 atoms, 7×7×7 k-mesh, 14×14×14 k-mesh for the density of states): 93 s on 16 vCPUs (Intel Xeon)."]}}